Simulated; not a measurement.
{"formula": "LaTl3", "space_group": "Pm-3m", "property": "electron–phonon coupling and superconductivity", "method": {"name": "Harmonic phonons and their coupling to the electrons by linear response in PBEsol, with spin–orbit coupling, and then the isotropic Eliashberg equations, with an assumed μ* of 0.13, the conventional value (arXiv:cond-mat/9604124), which we take at the phonons' root mean square energy", "program": "dft", "known_error": "In our tests on 11 heavy superconductors it gave 0.4 to 3.4 times the measured transition temperatures, and typically 0.8 times."}, "notes": ["The mesh of phonons stands for a supercell 14 Å wide. The electrons' smearing of 0.4 eV, with which the phonons were calculated, can hide a weak charge-density wave. For the sums over the Fermi surface, the phonons and their coupling were interpolated onto a much denser mesh.", "Our own script gets the gap at 0 K, which is Δ and not 2Δ, from the isotropic transition by Mitrović's fit, the coherence length from that gap, and the penetration depth from λ and the plasma energy, as means over directions for a crystal without defects.", "It's in PBEsol since we don't run r²SCAN's linear response with spin–orbit coupling."], "caution": "Some of these results are doubtful; see the notes after them.", "structure": {"cell": {"a": 4.863}, "sites": [["La", "1a", 0, 0, 0], ["Tl", "3c", 0, 0.5, 0.5]], "relaxed_in": "r²SCAN", "starting_structure": "a calculated one from the Materials Project"}, "values": {"electron_phonon_coupling_lambda": 0.67, "lambda_by_the_element_that_moves": {"La": 0.14, "Tl": 0.54}, "three_lowest_branches_share_of_lambda_percent": 29, "most_strongly_coupled_share_of_the_zone_that_gives_half_of_lambda_percent": 44, "superconducting_temperature_K": 1.9, "superconducting_temperature_at_other_mu_star_K": {"0.10": 2.6, "0.16": 1.3}, "superconducting_temperature_anisotropic_K": 1.9, "superconducting_temperature_by_mcmillans_formula_K": 2.0, "superconducting_temperature_by_allen_and_dynes_formula_K": 2.1, "superconducting_gap_meV": 0.29, "gap_spread_percent": 22, "london_penetration_depth_nm": 55, "coherence_length_nm": 240, "sommerfeld_coefficient_with_phonon_enhancement_mJ_per_K2_per_mol_of_formula_units": 12, "states_of_both_spins_at_fermi_level_per_eV_per_atom": 0.75, "plasma_energy_eV": 4.6, "root_mean_square_fermi_speed_1e6_m_per_s": 0.55, "coupling_weighted_logarithmic_mean_phonon_energy_meV": 7.3, "coupling_weighted_root_mean_square_phonon_energy_meV": 8.5, "lambda_times_mean_square_phonon_energy_meV2": 48, "phonon_energy_below_which_half_of_lambda_lies_meV": 7.1, "highest_phonon_energy_meV": 15}, "measured": ["Measured: superconducting temperature 1.63 K (AuCu3 type)."], "ground_state": {"method": "r²SCAN", "program": "dft", "energy_above_hull_meV_per_atom": 0, "magnetic_order": "none"}, "notes_on_the_results": {"notes": ["The values aren't for the structure given, but for the one to which it relaxes again in PBEsol without spin–orbit coupling, where its volume is 4.2% smaller.", "The density of states is averaged over much less than 0.1 eV, and a mean over that range differs from it.", "The anisotropic transition temperature is from equations that let the gap vary over the Fermi surface, and follow the density of states away from the Fermi level. At a quarter of that temperature, the middle 90% of the states at the Fermi level have gaps of 0.27 to 0.34 meV, a spread of 22% of their mean.", "With an eighth of the points on the mesh for the Fermi surface, λ comes out 2% higher, and the transition within 0.1 K. The full mesh's density of states is within 3% of the converged one. The phonons' own mesh wasn't refined. The phonons were calculated directly at none of the wavevectors that would double the primitive cell, so an instability there could be missed.", "The Fermi level lies on a narrow peak, where the density of states is 27% above its mean over about 0.2 eV either way. The smeared phonons don't feel that peak, and scattering would wash it out, so λ may be too high.", "The remaining notes are on the crystal's structure and ground state.", "Learned potentials relaxed some other structures of this formula and put them higher, and DFT didn't calculate them, so one may still be lower.", "Spin–orbit coupling takes the ground state's density of states at the Fermi level from 0.54 to 0.67 per eV per atom."]}, "run_times": {"this_property": ["PBEsol single point (4 atoms, 5×5×5 k-mesh): 4 s on 4 vCPUs (AMD EPYC).", "PBEsol relaxation, 2 runs (4 atoms): 7 s (500 k-points, 5 steps) and 11 s (2,048 k-points, 4 steps) on 4 vCPUs (AMD EPYC).", "PBEsol+SOC DFPT electron–phonon coupling with its ground state, Boltzmann resistivity and Eliashberg equations (4 atoms, 9×9×9 k-mesh, 3×3×3 q-mesh, 20×20×20 fine k- and q-mesh): 11 min on 60 vCPUs (Intel Xeon).", "Together these used 11 vCPU-hours."]}}